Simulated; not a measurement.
{"formula": "Mg2CoV2O8", "space_group": "Cmce", "property": "band gap and magnetic moments under pressure", "method": {"name": "r²SCAN+U (U = 2.3 eV on Co and 1 eV on V), from cells of slightly less and more volume with the shape and atoms relaxed, at 0 K", "program": "dft", "known_error": "In our tests of r²SCAN on nine mostly stiff crystals without moments, the gap's dE/d ln V was on average 1.0 eV from the measured one and its dE/dP 7 meV per GPa, though a soft crystal's error per GPa can be many times that, and those tests say nothing of a magnet's slopes."}, "notes": ["The remaining notes are on the crystal's structure and ground state.", "In our tests on oxides, the gap in r²SCAN with a U missed measured ones by 0.5 eV on average, and was about as often too wide as too narrow.", "r²SCAN+U can choose the wrong magnetic order, or give one to a crystal that really has none."], "caution": "The crystal's structure or ground state is in some doubt; see the notes after the results.", "structure": {"cell": {"a": 6.034, "b": 11.435, "c": 8.301}, "sites": [["Mg", "8e", 0.25, 0.1345, 0.25], ["Co", "4a", 0, 0, 0], ["V", "8f", 0, 0.1214, 0.6195], ["O", "8f", 0, 0.0017, 0.247], ["O", "8f", 0, 0.249, 0.7266], ["O", "16g", 0.2288, 0.1177, 0.5004]], "relaxed_in": "r²SCAN+U (U = 2.3 eV on Co and 1 eV on V)", "starting_structure": "a calculated one from the Materials Project"}, "values": {"gap_slope_with_pressure_meV_per_GPa": -13.2, "gap_slope_with_log_volume_eV": 1.63, "least_direct_gap_slope_with_log_volume_eV": 1.45, "log_moment_slope_with_log_volume": -0.03, "hydrostatic_bulk_modulus_GPa": 124}, "ground_state": {"method": "r²SCAN+U", "program": "dft", "energy_above_hull_meV_per_atom": 0, "band_gap_eV": 2.77, "magnetic_order": "ferromagnetic", "kind_of_order_is_decided_in_this_method": false}, "notes_on_the_results": {"notes": ["With 2% less and more volume (steps of 0.02 in ln V), and the shape and atoms relaxed, in the same magnetic order, the pressure changes by +2.58 and −2.38 GPa, which is a bulk modulus of 124 GPa. Each 1% of volume changes a by 0.39%, b by 0.31% and c by 0.30%.", "The r²SCAN+U gap changes by −32 meV when squeezed and by +34 meV when stretched, so dE/d ln V is 1.63 eV and dE/dP is −13.2 meV per GPa.", "The least direct gap changes by −28 meV when squeezed and by +30 meV when stretched, so its dE/d ln V is 1.45 eV and its dE/dP is −11.7 meV per GPa.", "The integral of the spin density's size, which is 0.24 μB per atom, changes by +0.06% when squeezed and by −0.06% when stretched, so d ln m/d ln V is −0.03. The net moment doesn't change.", "The remaining notes are on the crystal's structure and ground state.", "The magnetic order is undecided, since the lowest states are too close to rank with confidence."]}, "run_times": {"this_property": ["r²SCAN+U relaxation in a fixed cell, 6 runs (26 atoms, 144 k-points, spin-polarised): from 32 s (2 steps) to 88 s (6 steps) on 16 vCPUs (AMD EPYC), summing to 5.9 min.", "r²SCAN+U single point with band energies, 3 runs (26 atoms, 144 k-points, bands at 41 k-points, spin-polarised): 22 to 33 s each on 16 vCPUs (AMD EPYC), summing to 78 s.", "Together these used 1.9 vCPU-hours."]}}